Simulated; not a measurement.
{"formula": "CuHg2AlS4", "space_group": "I-4", "property": "surface energy and band edges", "of": {"face": "(1 0 3)", "terminations": ["S, with Al at 0.39 Å beneath it as cut", "Cu, with S at 0.52 Å beneath it as cut"]}, "method": {"name": "r²SCAN on a slab", "program": "dft"}, "notes": ["The cut breaks 5.3 Hg–S (2.57 to 2.58 Å), 3.5 Cu–S (2.30 Å) and 1.8 Al–S (2.27 Å) bonds per nm², for the two new faces together.", "The slab's two sides differ, so its energy and stress are their means, and any pair of numbers is in the order of the terminations.", "The slab is bare and stoichiometric. A learned potential (PET-OMat) chose its cut.", "The values leave out spin–orbit coupling.", "The remaining notes are on the crystal's structure and ground state.", "r²SCAN puts Cu's and Ag's filled d levels too high, so such a compound's gap is typically 0.6 to 1.1 eV too narrow, and can close."], "caution": "Some of these results are doubtful; see the notes after them.", "structure": {"cell": {"a": 5.648, "c": 10.938}, "sites": [["Cu", "2a", 0, 0, 0], ["Hg", "2b", 0, 0, 0.5], ["Hg", "2c", 0, 0.5, 0.25], ["Al", "2d", 0, 0.5, 0.75], ["S", "8g", 0.2057, 0.2531, 0.8745]], "relaxed_in": "r²SCAN", "starting_structure": "a calculated one from the Alexandria database", "slab": {"atoms": 48, "thickness_A": 18.4, "surface_cell": {"a": 5.65, "b": 10.47, "gamma": 105.6}}}, "values": {"mean_surface_energy_J_per_m2": null, "ionisation_energy_eV": null, "electron_affinity_eV": null}, "ground_state": {"method": "r²SCAN", "program": "dft", "energy_above_hull_meV_per_atom": 16, "magnetic_order": "none"}, "notes_on_the_results": {"notes": ["As cut, the slab seems to have an electric field inside, from a polar cut or from charge that passes between its sides, and it wasn't relaxed. Another termination of this face needn't have one. Such a field tilts a slab's levels, and makes its energy depend on its thickness. So its figures are unreliable, and none is given as a value."], "on_the_method": {"known_error": "None applies, since it gives no value."}}, "run_times": {"this_property": ["The learned potential PET-OMat, first guess at the structure, which DFT may not use (8 atoms): 17 s on 4 vCPUs (Intel Xeon).", "The learned potential PET-OMat, screening and relaxations of candidate slabs, 4 runs (at most 128 atoms): from 51 s (1 face) to 7.6 min (14 faces) on 16 vCPUs, summing to 11 min.", "r²SCAN single point, 18 runs: from 16 s (16 atoms, 99 k-points) to 6.4 min (96 atoms, 30 k-points, cell with vacuum) on 16 vCPUs, summing to 36 min.", "r²SCAN single point, 7 runs: from 22 s (8 atoms, 225 k-points) to 3.4 min (16 atoms, 650 k-points) on 4 vCPUs, summing to 9.5 min.", "r²SCAN relaxation in a fixed cell, 4 runs (cell with vacuum): from 67 s (48 atoms, 8 k-points, 6 steps) to 2.5 min (48 atoms, 9 k-points, 7 steps) on 16 vCPUs, summing to 7.5 min.", "r²SCAN single point with band energies (80 atoms, 12 k-points, bands at 14 k-points, cell with vacuum): 3.4 min on 16 vCPUs (AMD EPYC).", "r²SCAN single point with band energies (8 atoms, 5×5×5 k-mesh, bands at 1 k-point): 11 s on 4 vCPUs (AMD EPYC).", "HSE06 single point with band energies (8 atoms, 5×5×5 k-mesh, bands at 1 k-point): 32 s on 16 vCPUs (AMD EPYC).", "HSE06 single point (48 atoms, 6 k-points, cell with vacuum): 37 min on 16 vCPUs (AMD EPYC).", "Together these used 26 vCPU-hours.", "These runs were for 6 cuts of its faces together."]}}